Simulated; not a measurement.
{"series": "Core levels after a step on hydroxylated monoclinic HfO₂(001), with 7.6 bridging OH per nm²: M(NMe₂)₄ binds at O–H and loses NMe₂ as HNMe₂", "what_changes": "the central atom M", "about": "These values are gathered from the members' own records, and the series may have further members that aren't given here. A pair of members is compared in the methods that have both. The methods disagree on it if two put it in opposite orders, each by more than any stated margin, and it's otherwise too close to tell if one is within that margin. Signs are counted likewise. A percentage is null where the mean size is within the margin. Agreement between methods doesn't show that they're right.", "quantities": [{"quantity": "N 1s binding energy from the clean face's vacuum level, in eV", "methods_and_checks": ["Plane-wave PAW DFT in VASP 6.6.1, as the difference of total energies with and without a core hole, corrected on a surface for the hole's periodic images. Each functional takes the same structure, which r²SCAN+rVV10 in our DFT code relaxed, mostly from a learned potential's proposal. Each element's binding energies are tied to one measured line, so the functionals' agreement on their size shows little, and it's their changes between members that test them. The runs have a frozen core, and on our test molecules r²SCAN's 2p shifts of Al, Si, P and S were on average 6 to 7% larger than all-electron PySCF's, by up to 0.6 eV, and some metals' were off by as large a share or more. A small shift whose initial- and final-state parts nearly cancel can be off by a larger one. A member with unlike atoms of an element gives the sort that its note names. Unless the quantity names an element, that atom can be of another element from one member to the next, as the one that binds comes first. Outside metals each face has its own zero, its vacuum level, so a change of binding energy between faces includes that of their potentials, and spectra wouldn't show it as it stands. Members can differ in their site and coverage, and their own records have the known errors."], "members": [{"member": "Hf", "note": "1s of N in C6H18HfN3, bonded to 2 C and Hf, and to Hf of the surface; its sort is unchecked against measurements", "r²SCAN": 402.95, "HSE06": 403.07, "PBEsol": 403.09}, {"member": "Sn", "note": "1s of N in C6H18N3Sn, bonded to 2 C and Sn, and to Hf of the surface; its sort is unchecked against measurements", "r²SCAN": 403.22, "HSE06": 403.32, "PBEsol": 403.35}], "agreement": {"margin": 0.1, "all methods": {"on_each_member's_sign": {"agree": 2, "disagree": 0}, "on_each_pair's_order": {"agree": 1, "disagree": 0}}, "HSE06 against r²SCAN": {"on_each_member's_sign": {"agree": 2, "disagree": 0}, "on_each_pair's_order": {"agree": 1, "disagree": 0}, "mean_difference": 0.11, "mean_absolute_difference_as_percent_of_the_mean_size": 0.0, "mean_absolute_difference_in_changes_between_members_as_percent_of_their_mean_size": 7.4}, "PBEsol against r²SCAN": {"on_each_member's_sign": {"agree": 2, "disagree": 0}, "on_each_pair's_order": {"agree": 1, "disagree": 0}, "mean_difference": 0.135, "mean_absolute_difference_as_percent_of_the_mean_size": 0.0, "mean_absolute_difference_in_changes_between_members_as_percent_of_their_mean_size": 3.7}}}, {"quantity": "C 1s binding energy from the clean face's vacuum level, in eV", "methods_and_checks": ["Plane-wave PAW DFT in VASP 6.6.1, as the difference of total energies with and without a core hole, corrected on a surface for the hole's periodic images. Each functional takes the same structure, which r²SCAN+rVV10 in our DFT code relaxed, mostly from a learned potential's proposal. Each element's binding energies are tied to one measured line, so the functionals' agreement on their size shows little, and it's their changes between members that test them. The runs have a frozen core, and on our test molecules r²SCAN's 2p shifts of Al, Si, P and S were on average 6 to 7% larger than all-electron PySCF's, by up to 0.6 eV, and some metals' were off by as large a share or more. A small shift whose initial- and final-state parts nearly cancel can be off by a larger one. A member with unlike atoms of an element gives the sort that its note names. Unless the quantity names an element, that atom can be of another element from one member to the next, as the one that binds comes first. Outside metals each face has its own zero, its vacuum level, so a change of binding energy between faces includes that of their potentials, and spectra wouldn't show it as it stands. Members can differ in their site and coverage, and their own records have the known errors."], "members": [{"member": "Hf", "note": "1s of C in C6H18HfN3, bonded to 3 H and N; its sort is unchecked against measurements", "r²SCAN": 290.45, "HSE06": 290.48, "PBEsol": 290.42}, {"member": "Sn", "note": "1s of C in C6H18N3Sn, bonded to 3 H and N; the mean of 5 at 290.16 and 1 at 290.52 in r²SCAN; its sort is unchecked against measurements", "r²SCAN": 290.22, "HSE06": 290.26, "PBEsol": 290.18}], "agreement": {"margin": 0.1, "all methods": {"on_each_member's_sign": {"agree": 2, "disagree": 0}, "on_each_pair's_order": {"agree": 1, "disagree": 0}}, "HSE06 against r²SCAN": {"on_each_member's_sign": {"agree": 2, "disagree": 0}, "on_each_pair's_order": {"agree": 1, "disagree": 0}, "mean_difference": 0.035, "mean_absolute_difference_as_percent_of_the_mean_size": 0.0, "mean_absolute_difference_in_changes_between_members_as_percent_of_their_mean_size": 4.3}, "PBEsol against r²SCAN": {"on_each_member's_sign": {"agree": 2, "disagree": 0}, "on_each_pair's_order": {"agree": 1, "disagree": 0}, "mean_difference": -0.035, "mean_absolute_difference_as_percent_of_the_mean_size": 0.0, "mean_absolute_difference_in_changes_between_members_as_percent_of_their_mean_size": 4.3}}}, {"quantity": "shift from the substrate's own line, of a surface atom that the species has changed, in eV", "methods_and_checks": ["Plane-wave PAW DFT in VASP 6.6.1, as the difference of total energies with and without a core hole, corrected on a surface for the hole's periodic images. Each functional takes the same structure, which r²SCAN+rVV10 in our DFT code relaxed, mostly from a learned potential's proposal. Each element's binding energies are tied to one measured line, so the functionals' agreement on their size shows little, and it's their changes between members that test them. The runs have a frozen core, and on our test molecules r²SCAN's 2p shifts of Al, Si, P and S were on average 6 to 7% larger than all-electron PySCF's, by up to 0.6 eV, and some metals' were off by as large a share or more. A small shift whose initial- and final-state parts nearly cancel can be off by a larger one. A member with unlike atoms of an element gives the sort that its note names. Unless the quantity names an element, that atom can be of another element from one member to the next, as the one that binds comes first. Outside metals each face has its own zero, its vacuum level, so a change of binding energy between faces includes that of their potentials, and spectra wouldn't show it as it stands. Members can differ in their site and coverage, and their own records have the known errors."], "members": [{"member": "Hf", "note": "1s of surface O bonded to 2 Hf, and to Hf of the species; its sort is unchecked against measurements", "r²SCAN": -0.42, "HSE06": -0.43, "PBEsol": -0.43}, {"member": "Sn", "note": "1s of surface O bonded to 2 Hf, and to Sn of the species; its sort is unchecked against measurements", "r²SCAN": -0.38, "HSE06": -0.41, "PBEsol": -0.39}], "agreement": {"margin": 0.1, "all methods": {"on_each_member's_sign": {"agree": 2, "disagree": 0}, "on_each_pair's_order": {"agree": 0, "disagree": 0, "too_close_to_tell": 1}}, "HSE06 against r²SCAN": {"on_each_member's_sign": {"agree": 2, "disagree": 0}, "on_each_pair's_order": {"agree": 0, "disagree": 0, "too_close_to_tell": 1}, "mean_difference": -0.02, "mean_absolute_difference_as_percent_of_the_mean_size": 5.0, "mean_absolute_difference_in_changes_between_members_as_percent_of_their_mean_size": null}, "PBEsol against r²SCAN": {"on_each_member's_sign": {"agree": 2, "disagree": 0}, "on_each_pair's_order": {"agree": 0, "disagree": 0, "too_close_to_tell": 1}, "mean_difference": -0.01, "mean_absolute_difference_as_percent_of_the_mean_size": 2.5, "mean_absolute_difference_in_changes_between_members_as_percent_of_their_mean_size": null}}}]}